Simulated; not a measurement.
{"formula": "Cs2NaPuCl6", "space_group": "I4/m", "property": "Bader charges", "method": {"name": "r²SCAN+U (U = 1 eV on Pu), with Bader's analysis of the density", "program": "our DFT code", "known_error": "In our tests on over 100 crystals, our DFT code's and VASP's mean charges of an element differed by 0.01 e in the median, and by about 0.3 e at most, in perchlorates, where our DFT code's match a calculation with all the electrons."}, "notes": ["A Bader charge is not an oxidation state: in a salt it's usually smaller, and in an alloy it also counts how the atoms share the space.", "Our own script averages the atoms' charges, and gives any maximum of the density on a bond between two like atoms of a non-metal or metalloid to those atoms.", "The values leave out spin–orbit coupling.", "The remaining notes are on the crystal's structure and ground state.", "With spin–orbit coupling a gap in r²SCAN+U is usually too narrow, so it needn't be nearer the real one than the gap without.", "r²SCAN+U can choose the wrong magnetic order, or give one to a crystal that really has none."], "caution": "The crystal's structure or ground state is in some doubt; see the notes after the results.", "structure": {"cell": {"a": 7.676, "c": 10.988}, "sites": [["Cs", "4d", 0, 0.5, 0.25], ["Na", "2a", 0, 0, 0], ["Pu", "2b", 0, 0, 0.5], ["Cl", "4e", 0, 0, 0.2513], ["Cl", "8h", 0.2259, 0.2779, 0]], "relaxed_in": "r²SCAN+U (U = 1 eV on Pu)", "starting_structure": "a calculated one from the Open Quantum Materials Database"}, "values": {"mean_charges_e": {"Cs": 0.89, "Na": 0.89, "Pu": 2.05, "Cl": -0.79}, "mean_basin_volumes_Å3": {"Cs": 40.4, "Na": 8.9, "Pu": 20.0, "Cl": 35.5}}, "ground_state": {"method": "r²SCAN+U", "program": "our DFT code", "energy_above_hull_meV_per_atom": 0, "magnetic_order": "ferromagnetic", "kind_of_order_is_decided_in_this_method": false}, "notes_on_the_results": {"notes": ["The remaining notes are on the crystal's structure and ground state.", "The ground state's moments on plutonium are the spins alone, without the orbital moments that spin–orbit coupling brings. The real moments on plutonium, and their order, may be quite different, or they may vanish.", "The magnetic order is undecided, since the lowest states are too close to rank with confidence. The spins lie 7.7 Å or more apart and hardly couple, so they would be paramagnetic at all but the lowest temperatures."]}, "run_times": {"this_property": ["Our DFT code, r²SCAN+U single point with Bader charges (10 atoms, 128 k-points, spin-polarised): 87 s on 4 vCPUs (Intel Xeon)."]}}